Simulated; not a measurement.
{"material": "amorphous Y₀.₉La₀.₁O₁.₂₉N₀.₁₄ on SiGe", "family": "amorphous insulators on silicon, germanium and other cubic channels", "design": {"channel": "SiGe", "host": "Y", "guest": "La", "share": 0.1, "nitrogen": 0.1}, "what": "one periodic stack of amorphous Y₀.₉La₀.₁O₁.₂₉N₀.₁₄ and SiGe(001), with two interfaces", "formula": "La5Y43Ge44N8O76Si44", "method": "A stack is periodic, with two abrupt interfaces on SiGe(001), and has no native oxide, interlayer, hydrogen or fixed charge. The insulator has just enough extra anions to take the electrons of the faces' cut bonds. The channel is an unstrained, ordered cell of eight atoms, and not a random alloy. The insulator was melted and quenched between the faces by the learned potential PET-MAD, with every mass set to 25 u, under restraints that keep the channel whole, its back bonds free of anions, the anions apart and the film unpolarised. Then r²SCAN relaxed it for up to about eight steps at one k-point, with the channel's inner planes held, and lined up the two sides by the potentials at their atoms. The insulator's edges are medians over 6 cells of the glass alone, which PET-MAD quenched and r²SCAN relaxed. They are from PBE0 with 1/ε∞ of exact exchange, in one snapshot of PET-MAD's zero-point and 300 K vibrations. The channel's edges are HSE06's at r²SCAN's lattice, with the valence edge raised as spin–orbit coupling raises r²SCAN's. The code is our DFT code, but for the channel's lattice and spin–orbit shift and the glass's ε∞, which are VASP's.", "check_against_measurements": {"summary": "This method failed its check, against internal photoemission from one group on 12 channels and photoemission from seven groups on silicon. Between channels, a change in the insulator's conduction edge over the channel's valence edge was 0.68 eV off (root mean square), where 0.5 was allowed and predicting no change gives 0.70. A change of insulator was 0.69 eV off for electrons, against 0.64, and 0.87 for holes, against 0.92. Without silica, both were about twice as far off as predicting no change. Against internal photoemission, the conduction edges of insulators other than silica lay 0.5 eV too low on silicon, on average, and 0.5 eV too high on germanium. Barriers for holes were 0.7 eV too high on average, and Al₂O₃'s and HfO₂'s on silicon 0.9 to 2.3 eV too high. Nine of the alloy channels weren't compared, SiGe among them. The channel's gap, which the barrier for electrons subtracts, is unchecked, as are the density, the permittivity and the bonds.", "properties": {}}, "caveats": ["The potential feels no long-range field, and it sets where the ions near the interface end up, and so the interface's dipole. Melting eight pairs again in r²SCAN moved their mean barriers by up to 0.7 eV, and the standard errors leave that out.", "A stack has a gap if r²SCAN gives it over 0.3 eV at its one k-point. The others are averaged in, and the mean is unsound if they are the majority.", "By our own rule, a cell is partly crystallised if its cations' strongest Bragg peak is over half a perfect crystal's. Glassy ones have 0.15 to 0.4 of it, and some lie between.", "The hybrid's gaps of these glasses can miss those of real films by about 2 eV either way. Silica's is 9.9 eV against a measured 8.9 (Afanas'ev and Stesmans, 2000)."], "this_stack": {"electron_barrier_ev": 2.421, "hole_barrier_ev": 1.025, "r2scan_gap_at_one_k_point_ev": 0.089}, "mean_of_all_stacks": {"electron_barrier_ev": 1.751, "hole_barrier_ev": 1.691, "percent_with_a_gap": 80.0}, "partly_crystallised": false, "strongest_bragg_peak_of_the_cations": 0.271, "mean_atom_of_the_channel_faces": {"bonds_to_insulator_anions": 1.812, "bonds_to_insulator_cations": 0.0, "bonds_along_the_face": 0.125, "share_with_under_four_bonds": 0.062}, "largest_force_left_ev_angstrom": 0.439, "quench_ps": 14.1, "structure_from_learned_potential": {"lattice_angstrom": [[11.106, 0.0, 0.0], [0.0, 11.106, 0.0], [0.0, 0.0, 32.933]], "sites_fractional": [["Si", 0.0274, 0.0293, 0.4231], ["Ge", 0.2413, 0.238, 0.4229], ["Si", 0.9657, 0.4615, 0.4229], ["Ge", 0.2573, 0.7708, 0.4144], ["Si", 0.4784, 0.9653, 0.4223], ["Ge", 0.7833, 0.3065, 0.4218], ["Si", 0.5251, 0.5312, 0.4217], ["Ge", 0.7272, 0.7441, 0.4222], ["Si", 0.1156, 0.3708, 0.3799], ["Ge", 0.3873, 0.1241, 0.3817], ["Si", 0.1174, 0.8889, 0.377], ["Ge", 0.3826, 0.6276, 0.3772], ["Si", 0.6263, 0.3882, 0.3788], ["Ge", 0.8798, 0.1377, 0.3827], ["Si", 0.6176, 0.8749, 0.3771], ["Ge", 0.8807, 0.6275, 0.383], ["Si", 0.0024, 0.2481, 0.3365], ["Ge", 0.252, 0.0078, 0.3372], ["Si", 0.0028, 0.7503, 0.3384], ["Ge", 0.2455, 0.4999, 0.3385], ["Si", 0.5075, 0.2529, 0.3389], ["Ge", 0.7497, 0.0061, 0.3395], ["Si", 0.5032, 0.7502, 0.335], ["Ge", 0.752, 0.5087, 0.3372], ["Si", 0.1223, 0.125, 0.2951], ["Ge", 0.3778, 0.375, 0.2951], ["Si", 0.1223, 0.625, 0.2951], ["Ge", 0.3778, 0.875, 0.2951], ["Si", 0.6223, 0.125, 0.2951], ["Ge", 0.8778, 0.375, 0.2951], ["Si", 0.6223, 0.625, 0.2951], ["Ge", 0.8778, 0.875, 0.2951], ["Si", 0.0027, 0.0, 0.2529], ["Ge", 0.2472, 0.25, 0.2529], ["Si", 0.0027, 0.5, 0.2529], ["Ge", 0.2472, 0.75, 0.2529], ["Si", 0.5027, 0.0, 0.2529], ["Ge", 0.7472, 0.25, 0.2529], ["Si", 0.5027, 0.5, 0.2529], ["Ge", 0.7472, 0.75, 0.2529], ["Si", 0.1223, 0.375, 0.2108], ["Ge", 0.3778, 0.125, 0.2108], ["Si", 0.1223, 0.875, 0.2108], ["Ge", 0.3778, 0.625, 0.2108], ["Si", 0.6223, 0.375, 0.2108], ["Ge", 0.8778, 0.125, 0.2108], ["Si", 0.6223, 0.875, 0.2108], ["Ge", 0.8778, 0.625, 0.2108], ["Si", 0.0027, 0.25, 0.1686], ["Ge", 0.2472, 0.0, 0.1686], ["Si", 0.0027, 0.75, 0.1686], ["Ge", 0.2472, 0.5, 0.1686], ["Si", 0.5027, 0.25, 0.1686], ["Ge", 0.7472, 0.0, 0.1686], ["Si", 0.5027, 0.75, 0.1686], ["Ge", 0.7472, 0.5, 0.1686], ["Si", 0.1223, 0.125, 0.1265], ["Ge", 0.3778, 0.375, 0.1265], ["Si", 0.1223, 0.625, 0.1265], ["Ge", 0.3778, 0.875, 0.1265], ["Si", 0.6223, 0.125, 0.1265], ["Ge", 0.8778, 0.375, 0.1265], ["Si", 0.6223, 0.625, 0.1265], ["Ge", 0.8778, 0.875, 0.1265], ["Si", 0.0014, 0.0013, 0.0816], ["Ge", 0.2473, 0.2456, 0.0828], ["Si", 0.0079, 0.5025, 0.0834], ["Ge", 0.2512, 0.7406, 0.0836], ["Si", 0.5003, 0.0015, 0.085], ["Ge", 0.7513, 0.246, 0.0822], ["Si", 0.5083, 0.4995, 0.0833], ["Ge", 0.7466, 0.7515, 0.082], ["Si", 0.1304, 0.3785, 0.0408], ["Ge", 0.3847, 0.1254, 0.04], ["Si", 0.1244, 0.8661, 0.0429], ["Ge", 0.3807, 0.6139, 0.0397], ["Si", 0.6294, 0.3762, 0.0399], ["Ge", 0.8724, 0.1205, 0.0358], ["Si", 0.6141, 0.8811, 0.0415], ["Ge", 0.8939, 0.6374, 0.0406], ["Si", 0.9934, 0.2688, 0.999], ["Ge", 0.2732, 0.965, 0.0012], ["Si", 0.0096, 0.7627, 0.9919], ["Ge", 0.2832, 0.4641, 0.9924], ["Si", 0.507, 0.2535, 0.9969], ["Ge", 0.6974, 0.0249, 0.9909], ["Si", 0.4881, 0.7595, 0.9993], ["Ge", 0.7888, 0.4891, 0.9991], ["Y", 0.2225, 0.7814, 0.9207], ["O", 0.9733, 0.9813, 0.465], ["Y", 0.004, 0.2702, 0.8516], ["O", 0.5571, 0.6902, 0.9626], ["Y", 0.0643, 0.4348, 0.6624], ["O", 0.3851, 0.1458, 0.9018], ["O", 0.8573, 0.6456, 0.8771], ["O", 0.8599, 0.6318, 0.5361], ["O", 0.355, 0.6429, 0.8995], ["O", 0.6519, 0.6203, 0.592], ["O", 0.538, 0.7529, 0.6647], ["Y", 0.025, 0.0276, 0.9262], ["O", 0.0865, 0.0571, 0.6024], ["Y", 0.795, 0.9614, 0.6781], ["O", 0.5661, 0.3132, 0.6434], ["O", 0.0357, 0.5026, 0.4636], ["O", 0.7083, 0.9279, 0.5544], ["Y", 0.2651, 0.0328, 0.8547], ["Y", 0.0999, 0.0563, 0.5185], ["O", 0.0865, 0.6663, 0.9656], ["O", 0.2023, 0.9748, 0.9535], ["Y", 0.5399, 0.449, 0.5936], ["O", 0.6814, 0.6253, 0.77], ["N", 0.2063, 0.5898, 0.5332], ["Y", 0.7776, 0.0357, 0.8435], ["N", 0.207, 0.9684, 0.7925], ["La", 0.0131, 0.9398, 0.7696], ["O", 0.3816, 0.849, 0.9796], ["O", 0.5935, 0.3812, 0.8096], ["O", 0.8617, 0.3845, 0.8803], ["O", 0.886, 0.1331, 0.8922], ["O", 0.1537, 0.1935, 0.7285], ["O", 0.7873, 0.5636, 0.9515], ["O", 0.7526, 0.825, 0.7233], ["O", 0.072, 0.2038, 0.964], ["O", 0.96, 0.2778, 0.6738], ["O", 0.244, 0.704, 0.7186], ["O", 0.3964, 0.3087, 0.5619], ["O", 0.1348, 0.2394, 0.5486], ["Y", 0.2756, 0.7851, 0.5646], ["O", 0.5825, 0.4617, 0.5287], ["N", 0.3137, 0.5758, 0.8], ["O", 0.7683, 0.2661, 0.7314], ["O", 0.8577, 0.8711, 0.8172], ["Y", 0.7234, 0.7472, 0.9213], ["O", 0.4571, 0.0288, 0.5933], ["O", 0.0752, 0.7259, 0.7864], ["O", 0.098, 0.8953, 0.8817], ["O", 0.1813, 0.2993, 0.6319], ["Y", 0.2448, 0.5218, 0.8609], ["O", 0.8434, 0.0879, 0.6228], ["O", 0.065, 0.848, 0.5436], ["O", 0.1358, 0.1524, 0.8828], ["Y", 0.5025, 0.5415, 0.7744], ["O", 0.9326, 0.1344, 0.8034], ["O", 0.1354, 0.1202, 0.4405], ["N", 0.6278, 0.6255, 0.4399], ["O", 0.1118, 0.3969, 0.8924], ["Y", 0.2447, 0.2697, 0.9247], ["O", 0.3663, 0.3952, 0.8886], ["Y", 0.1588, 0.5572, 0.76], ["Y", 0.506, 0.3078, 0.5024], ["O", 0.2817, 0.9911, 0.5361], ["Y", 0.9097, 0.9357, 0.5842], ["Y", 0.3141, 0.1086, 0.756], ["La", 0.7587, 0.0411, 0.4923], ["La", 0.642, 0.1441, 0.5997], ["O", 0.8128, 0.824, 0.6294], ["O", 0.6378, 0.1442, 0.8765], ["O", 0.9469, 0.8579, 0.9616], ["Y", 0.4243, 0.948, 0.6632], ["Y", 0.9769, 0.5281, 0.9173], ["O", 0.6703, 0.0365, 0.7876], ["Y", 0.4792, 0.9756, 0.5297], ["Y", 0.722, 0.4954, 0.853], ["O", 0.189, 0.6979, 0.4553], ["O", 0.5441, 0.0066, 0.463], ["O", 0.9687, 0.0212, 0.7068], ["Y", 0.2447, 0.5107, 0.4745], ["O", 0.362, 0.5029, 0.6205], ["O", 0.5059, 0.5372, 0.7086], ["O", 0.6175, 0.9969, 0.6524], ["Y", 0.2819, 0.1368, 0.5901], ["Y", 0.1011, 0.1218, 0.6689], ["O", 0.4765, 0.7859, 0.5469], ["N", 0.787, 0.3492, 0.598], ["Y", 0.3627, 0.6447, 0.6705], ["La", 0.6569, 0.6581, 0.5164], ["Y", 0.533, 0.01, 0.9124], ["O", 0.1101, 0.6447, 0.8846], ["O", 0.4409, 0.4741, 0.4566], ["Y", 0.2205, 0.4232, 0.5759], ["O", 0.0385, 0.3872, 0.7905], ["N", 0.7006, 0.9377, 0.9457], ["Y", 0.8426, 0.5417, 0.5972], ["O", 0.7085, 0.2477, 0.4645], ["O", 0.3914, 0.1566, 0.8153], ["Y", 0.4869, 0.2674, 0.8593], ["O", 0.8933, 0.3636, 0.9765], ["O", 0.8229, 0.5268, 0.6694], ["N", 0.4058, 0.3502, 0.9746], ["N", 0.6047, 0.161, 0.97], ["Y", 0.9578, 0.2342, 0.5887], ["O", 0.3717, 0.8922, 0.8861], ["O", 0.4592, 0.2347, 0.731], ["O", 0.6027, 0.6214, 0.8822], ["Y", 0.6809, 0.8295, 0.7838], ["Y", 0.967, 0.2479, 0.7496], ["Y", 0.9977, 0.7555, 0.846], ["O", 0.3045, 0.1082, 0.6575], ["Y", 0.616, 0.2152, 0.7676], ["Y", 0.621, 0.8124, 0.6067], ["O", 0.7613, 0.8164, 0.4684], ["Y", 0.7485, 0.2527, 0.9201], ["O", 0.385, 0.9449, 0.7272], ["O", 0.6185, 0.3855, 0.8993], ["Y", 0.7609, 0.3397, 0.6685], ["Y", 0.487, 0.5126, 0.9271], ["Y", 0.3078, 0.8068, 0.7682], ["O", 0.9119, 0.0949, 0.5391], ["La", 0.3701, 0.3259, 0.6777], ["O", 0.5913, 0.1459, 0.5292], ["O", 0.3142, 0.8006, 0.6271], ["O", 0.218, 0.4708, 0.6998], ["O", 0.4916, 0.7637, 0.7924], ["Y", 0.0312, 0.6801, 0.5103], ["O", 0.3659, 0.8778, 0.4347], ["O", 0.29, 0.3007, 0.4686], ["O", 0.6332, 0.8727, 0.8682], ["Y", 0.6828, 0.6507, 0.701], ["O", 0.036, 0.4795, 0.6002], ["Y", 0.4759, 0.752, 0.8577]]}, "structure_after_r2scan": {"lattice_angstrom": [[11.106, 0.0, 0.0], [0.0, 11.106, 0.0], [0.0, 0.0, 32.933]], "sites_fractional": [["Si", 0.0238, 0.026, 0.4227], ["Ge", 0.2354, 0.2355, 0.4246], ["Si", 0.9645, 0.4592, 0.4238], ["Ge", 0.2552, 0.7686, 0.4161], ["Si", 0.4766, 0.9617, 0.4238], ["Ge", 0.7915, 0.3, 0.423], ["Si", 0.5209, 0.5253, 0.4242], ["Ge", 0.7231, 0.7386, 0.4255], ["Si", 0.1149, 0.3708, 0.3804], ["Ge", 0.3845, 0.1228, 0.383], ["Si", 0.1177, 0.8855, 0.3772], ["Ge", 0.3804, 0.6248, 0.3781], ["Si", 0.6261, 0.3811, 0.3812], ["Ge", 0.8796, 0.1342, 0.381], ["Si", 0.6181, 0.8721, 0.3785], ["Ge", 0.8788, 0.6254, 0.384], ["Si", 0.0027, 0.2477, 0.3364], ["Ge", 0.2515, 0.0058, 0.3377], ["Si", 0.0005, 0.7489, 0.3388], ["Ge", 0.2451, 0.498, 0.3388], ["Si", 0.5062, 0.2514, 0.3398], ["Ge", 0.7482, 0.0025, 0.3395], ["Si", 0.5026, 0.7486, 0.3363], ["Ge", 0.7486, 0.5055, 0.3386], ["Si", 0.1223, 0.125, 0.2951], ["Ge", 0.3778, 0.375, 0.2951], ["Si", 0.1223, 0.625, 0.2951], ["Ge", 0.3778, 0.875, 0.2951], ["Si", 0.6223, 0.125, 0.2951], ["Ge", 0.8778, 0.375, 0.2951], ["Si", 0.6223, 0.625, 0.2951], ["Ge", 0.8778, 0.875, 0.2951], ["Si", 0.0027, 0.0, 0.2529], ["Ge", 0.2472, 0.25, 0.2529], ["Si", 0.0027, 0.5, 0.2529], ["Ge", 0.2472, 0.75, 0.2529], ["Si", 0.5027, 0.0, 0.2529], ["Ge", 0.7472, 0.25, 0.2529], ["Si", 0.5027, 0.5, 0.2529], ["Ge", 0.7472, 0.75, 0.2529], ["Si", 0.1223, 0.375, 0.2108], ["Ge", 0.3778, 0.125, 0.2108], ["Si", 0.1223, 0.875, 0.2108], ["Ge", 0.3778, 0.625, 0.2108], ["Si", 0.6223, 0.375, 0.2108], ["Ge", 0.8778, 0.125, 0.2108], ["Si", 0.6223, 0.875, 0.2108], ["Ge", 0.8778, 0.625, 0.2108], ["Si", 0.0027, 0.25, 0.1686], ["Ge", 0.2472, 0.0, 0.1686], ["Si", 0.0027, 0.75, 0.1686], ["Ge", 0.2472, 0.5, 0.1686], ["Si", 0.5027, 0.25, 0.1686], ["Ge", 0.7472, 0.0, 0.1686], ["Si", 0.5027, 0.75, 0.1686], ["Ge", 0.7472, 0.5, 0.1686], ["Si", 0.1223, 0.125, 0.1265], ["Ge", 0.3778, 0.375, 0.1265], ["Si", 0.1223, 0.625, 0.1265], ["Ge", 0.3778, 0.875, 0.1265], ["Si", 0.6223, 0.125, 0.1265], ["Ge", 0.8778, 0.375, 0.1265], ["Si", 0.6223, 0.625, 0.1265], ["Ge", 0.8778, 0.875, 0.1265], ["Si", 0.9998, 0.0017, 0.0822], ["Ge", 0.2483, 0.2434, 0.0836], ["Si", 0.0048, 0.5047, 0.0845], ["Ge", 0.2479, 0.7444, 0.0852], ["Si", 0.4994, 0.0004, 0.0855], ["Ge", 0.7507, 0.2457, 0.0829], ["Si", 0.5098, 0.4981, 0.0845], ["Ge", 0.7462, 0.7515, 0.0825], ["Si", 0.1183, 0.3714, 0.0431], ["Ge", 0.3822, 0.1218, 0.0403], ["Si", 0.1208, 0.8662, 0.0437], ["Ge", 0.3849, 0.6238, 0.0431], ["Si", 0.6277, 0.3746, 0.0409], ["Ge", 0.8668, 0.1167, 0.036], ["Si", 0.6145, 0.8817, 0.0423], ["Ge", 0.8906, 0.6363, 0.0409], ["Si", 0.9852, 0.2633, 0.9999], ["Ge", 0.2682, 0.963, 0.002], ["Si", 0.0105, 0.758, 0.9936], ["Ge", 0.2973, 0.4477, 0.0116], ["Si", 0.5044, 0.2521, 0.9999], ["Ge", 0.6895, 0.0258, 0.991], ["Si", 0.4893, 0.7633, 0.9998], ["Ge", 0.7848, 0.4861, 0.0005], ["Y", 0.2161, 0.7764, 0.9219], ["O", 0.9649, 0.9765, 0.4638], ["Y", 0.9979, 0.2673, 0.8556], ["O", 0.554, 0.6877, 0.9645], ["Y", 0.0433, 0.4279, 0.6649], ["O", 0.3811, 0.1377, 0.9038], ["O", 0.8517, 0.6475, 0.8783], ["O", 0.8458, 0.6236, 0.5382], ["O", 0.3481, 0.6346, 0.9032], ["O", 0.6399, 0.6085, 0.5984], ["O", 0.5291, 0.755, 0.6646], ["Y", 0.0171, 0.0207, 0.9269], ["O", 0.0778, 0.0397, 0.6061], ["Y", 0.78, 0.9414, 0.68], ["O", 0.5579, 0.3039, 0.644], ["O", 0.0283, 0.5006, 0.4657], ["O", 0.684, 0.9324, 0.5572], ["Y", 0.2613, 0.0245, 0.8565], ["Y", 0.0901, 0.04, 0.5174], ["O", 0.0912, 0.6613, 0.9688], ["O", 0.1988, 0.9738, 0.9544], ["Y", 0.5239, 0.4424, 0.5971], ["O", 0.6807, 0.6089, 0.7936], ["N", 0.1995, 0.5867, 0.5342], ["Y", 0.7754, 0.0353, 0.8421], ["N", 0.2047, 0.9524, 0.7964], ["La", 0.0128, 0.9502, 0.7688], ["O", 0.3784, 0.848, 0.9821], ["O", 0.5794, 0.3701, 0.8102], ["O", 0.8549, 0.3847, 0.8812], ["O", 0.8802, 0.129, 0.8944], ["O", 0.1123, 0.1404, 0.739], ["O", 0.7799, 0.5602, 0.9533], ["O", 0.7351, 0.8001, 0.7252], ["O", 0.0657, 0.1966, 0.9661], ["O", 0.9496, 0.2673, 0.6837], ["O", 0.2487, 0.6665, 0.7203], ["O", 0.3739, 0.3104, 0.5654], ["O", 0.121, 0.2183, 0.5477], ["Y", 0.2643, 0.7797, 0.5644], ["O", 0.5688, 0.4543, 0.5329], ["N", 0.3174, 0.5628, 0.8053], ["O", 0.7547, 0.2649, 0.7359], ["O", 0.8585, 0.8712, 0.8175], ["Y", 0.7174, 0.7445, 0.9198], ["O", 0.4394, 0.0297, 0.5952], ["O", 0.0811, 0.715, 0.7868], ["O", 0.0929, 0.8898, 0.8837], ["O", 0.1416, 0.2898, 0.6285], ["Y", 0.2376, 0.5122, 0.8649], ["O", 0.8392, 0.0736, 0.6271], ["O", 0.0562, 0.8371, 0.5454], ["O", 0.1308, 0.1457, 0.8846], ["Y", 0.5015, 0.5375, 0.776], ["O", 0.9192, 0.1396, 0.8063], ["O", 0.1314, 0.1151, 0.4411], ["N", 0.6227, 0.6206, 0.4421], ["O", 0.1053, 0.3904, 0.8991], ["Y", 0.2381, 0.2555, 0.927], ["O", 0.3586, 0.3863, 0.8939], ["Y", 0.1588, 0.5383, 0.7645], ["Y", 0.4748, 0.306, 0.5076], ["O", 0.2711, 0.9797, 0.5371], ["Y", 0.9105, 0.9216, 0.5889], ["Y", 0.3004, 0.093, 0.7575], ["La", 0.7516, 0.0331, 0.4942], ["La", 0.6374, 0.1341, 0.6004], ["O", 0.7958, 0.8069, 0.6314], ["O", 0.632, 0.1405, 0.8759], ["O", 0.9452, 0.8509, 0.9633], ["Y", 0.4104, 0.9494, 0.6621], ["Y", 0.9649, 0.5256, 0.9172], ["O", 0.6637, 0.0259, 0.7877], ["Y", 0.4702, 0.9733, 0.5317], ["Y", 0.7143, 0.4999, 0.8498], ["O", 0.1822, 0.7, 0.4568], ["O", 0.5404, 0.0024, 0.4649], ["O", 0.9635, 0.9722, 0.7013], ["Y", 0.2376, 0.5132, 0.4748], ["O", 0.3467, 0.4933, 0.6258], ["O", 0.5144, 0.5392, 0.7093], ["O", 0.6057, 0.9903, 0.6528], ["Y", 0.2605, 0.131, 0.5912], ["Y", 0.0766, 0.1081, 0.6725], ["O", 0.4694, 0.78, 0.549], ["N", 0.7954, 0.3363, 0.602], ["Y", 0.3634, 0.6463, 0.6697], ["La", 0.644, 0.6459, 0.5189], ["Y", 0.529, 0.0012, 0.9098], ["O", 0.103, 0.6398, 0.8859], ["O", 0.4358, 0.4715, 0.4594], ["Y", 0.2035, 0.4279, 0.5792], ["O", 0.0386, 0.3857, 0.7979], ["N", 0.6914, 0.9345, 0.9467], ["Y", 0.8362, 0.5321, 0.5991], ["O", 0.7377, 0.2334, 0.4672], ["O", 0.3852, 0.1458, 0.8163], ["Y", 0.4784, 0.2649, 0.8603], ["O", 0.8881, 0.3611, 0.9786], ["O", 0.8193, 0.5112, 0.6705], ["N", 0.3934, 0.3528, 0.9802], ["N", 0.6008, 0.1637, 0.9715], ["Y", 0.9551, 0.2136, 0.5887], ["O", 0.3672, 0.8815, 0.8871], ["O", 0.4431, 0.2205, 0.7316], ["O", 0.5948, 0.6175, 0.8846], ["Y", 0.6772, 0.8156, 0.7873], ["Y", 0.955, 0.2597, 0.7546], ["Y", 0.9972, 0.7523, 0.8449], ["O", 0.2845, 0.1129, 0.661], ["Y", 0.6004, 0.2042, 0.7692], ["Y", 0.6061, 0.8078, 0.6057], ["O", 0.7566, 0.809, 0.4719], ["Y", 0.7401, 0.2514, 0.9192], ["O", 0.3568, 0.9306, 0.7248], ["O", 0.6086, 0.381, 0.9003], ["Y", 0.7534, 0.3251, 0.6709], ["Y", 0.4873, 0.5096, 0.9281], ["Y", 0.2958, 0.7904, 0.7681], ["O", 0.9053, 0.0707, 0.5423], ["La", 0.3563, 0.3139, 0.6787], ["O", 0.5731, 0.1495, 0.5302], ["O", 0.3075, 0.7965, 0.6272], ["O", 0.1843, 0.4205, 0.7091], ["O", 0.4834, 0.7577, 0.7909], ["Y", 0.0177, 0.671, 0.5124], ["O", 0.3659, 0.8724, 0.4365], ["O", 0.2796, 0.2988, 0.4709], ["O", 0.6253, 0.8624, 0.8678], ["Y", 0.6759, 0.6456, 0.6922], ["O", 0.035, 0.5105, 0.6056], ["Y", 0.4651, 0.7392, 0.8568]]}, "definitions": "The barrier for holes is the channel's valence edge less the insulator's, and that for electrons is the insulator's conduction edge less the channel's. By our own rule, the glass's valence edge passes over one filled level for every 20 anions, which in oxides usually puts it 0.2 to 0.7 eV under the highest, and with nitrogen can put it further. Its conduction edge passes over up to as many empty levels that are spread over fewer than ten atoms.", "run_times": ["r²SCAN and HSE06 on the channel's crystal in our DFT code (8 atoms): 40 s on 16 vCPUs (AMD EPYC).", "melt, quench and vibrations of the glass with PET-MAD, 6 runs (97 atoms): 1,808 to 3,232 s each on 4 vCPUs (AMD EPYC).", "r²SCAN relaxation of the glass in our DFT code, 6 runs (97 atoms): 162 to 322 s each on 16 vCPUs (AMD EPYC, Intel Xeon).", "levels of the glass in our DFT code, once with HSE06 and twice with dielectric-dependent PBE0, 6 runs (97 atoms): 227 to 491 s each on 16 vCPUs (AMD EPYC, Intel Xeon).", "melt and quench of the insulator on the channel with PET-MAD, 10 runs (220 atoms): 570 to 2,339 s each on 16 vCPUs (AMD EPYC, Intel Xeon).", "r²SCAN relaxation of the stack in our DFT code, 10 runs (220 atoms): 205 to 531 s each on 16 vCPUs (AMD EPYC, Intel Xeon)."]}